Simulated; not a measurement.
{"formula": "Co2MnSe4", "space_group": "C2/m", "property": "lattice thermal conductivity", "of": {"temperature_K": 300}, "method": {"name": "the phonons' Boltzmann equation with three-phonon, four-phonon and isotope scattering but none by electrons or spins, and wave-like tunnelling between branches, on forces from r²SCAN", "program": "The DFT code, phono3py 4.13 and FourPhonon 1.3, with our own scripts for the force constants", "known_error": "In our test on six metals, against the lattice's part in published calculations that have the electrons' scattering, three came within 15% and three were about 2 to 4 times too high, and four carbides and nitrides that we checked for their high values were 4 to 9 times too high."}, "notes": ["The crystal is taken as perfectly ordered, and any mixing of its elements on one kind of site, as in a solid solution, would usually lower the conductivity, and greatly if their masses differ widely.", "The conductivity is a mean over directions, for the perfect lattice as it is at 0 K, whether or not that survives to this temperature.", "The force constants were fitted to the forces in 206 randomly displaced supercells, without the long-range forces of Born charges, which need a gap.", "The forces are those of the ferromagnetic state that was calculated, at 0 K. Heat that the spins carry is left out, and so is their scattering of phonons. That scattering would lower the lattice's part, above all where the spins are disordered.", "In r²SCAN the crystal has no gap, or one of under 0.1 eV. Heat that electrons carry, which is most of a good metal's, is left out, and so is their scattering of phonons. In our test, InAs, InSb and black phosphorus, whose calculated gaps are under 0.1 eV, came within 13% of their measured conductivities. Cu, TiC and θ-TaN came within 15% of the lattice's part in published calculations that have that scattering, but W was 4 times as high. Al was about 2 to 3.5 times as high as published even without it. TiN, HfN, TaC and NbC, which were checked for their high values, were 4 to 9 times as high as published lattice parts.", "The strongest bonds set the cubic forces' share, which says little of a loosely held atom.", "The carriers' medians are weighted by the heat that each mode carries, and that of the free path needn't be the product of the other two. These medians follow whichever modes still carry the heat, so more scattering can raise them.", "The carriers' speed along a direction is only its part that way, and the figures that name no direction are of the mean.", "Branches are counted from the lowest at each wavevector.", "The phonons' mesh has 1,530 wavevectors, and a listed mode's share of the heat is that of all its equivalent wavevectors together. The modes nearest Γ also stand for the longer waves that the mesh misses, so their shares, and those of the lowest frequencies, depend on the mesh.", "Tunnelling between branches is in the conductivity, and is left out of the shares of the heat and of the medians.", "An element's sites are numbered in the order in which the structure lists them.", "The heat capacity and the diffusivity too are the vibrations' alone.", "The supercells' electrons are smeared by 0.2 eV, which weakens any anomaly that comes from the Fermi surface.", "Wavevectors q are in the reciprocal axes of the conventional cell.", "The remaining notes are on the crystal's structure and ground state.", "Without a U, r²SCAN can turn an insulating sulfide or selenide with moments into a metal, as r²SCAN did GaV₄S₈ in our tests, though most such metals had no gap in HSE06 either.", "r²SCAN can give a metal moments that are too large, or that the real one lacks, and can choose the wrong order."], "structure": {"cell": {"a": 12.826, "b": 3.611, "c": 6.245, "beta": 118.58}, "sites": [["Co", "4i", 0.2524, 0, 0.2423], ["Mn", "2a", 0, 0, 0], ["Se", "4i", 0.1407, 0, 0.8073], ["Se", "4i", 0.3599, 0, 0.6886]], "relaxed_in": "r²SCAN", "starting_structure": "a calculated one from the Alexandria database"}, "values": {"conductivity_W_per_m_K": 4.1, "conductivity_by_axis_W_per_m_K": {"a": 2.8, "b": 5.9, "c": 4.2}, "principal_conductivities_W_per_m_K": [2.3, 4.2, 5.9], "isotopically_pure_conductivity_W_per_m_K": 4.2, "conductivity_in_100_nm_grains_W_per_m_K": 3.2, "conductivity_by_axis_within_one_100_nm_grain_W_per_m_K": {"a": 2.2, "b": 4.6, "c": 3.2}, "frequency_below_which_heat_is_carried_in_100_nm_grains_cm-1": {"50%": 77, "90%": 150}, "percent_of_heat_by_the_lowest_three_branches_in_100_nm_grains": 68, "lattice_thermal_diffusivity_mm2_per_s": 1.9, "isochoric_heat_capacity_MJ_per_m3_K": 2.15, "heat_carriers": {"median_free_path_nm": 14, "median_speed_km_per_s": 2.2, "median_lifetime_ps": 6.6, "percent_of_heat_capacity_that_carries_half_the_heat": 2.7}, "heat_carriers_along_the_best_direction": {"median_speed_km_per_s": 1.8, "median_lifetime_ps": 6.2, "percent_of_heat_capacity_that_carries_half_the_heat": 2.1}, "heat_carriers_along_the_worst_direction": {"median_speed_km_per_s": 1.1, "median_lifetime_ps": 6.7, "percent_of_heat_capacity_that_carries_half_the_heat": 1.5}, "frequency_below_which_heat_is_carried_cm-1": {"50%": 67, "90%": 141}, "percent_of_heat_by_frequency_cm-1": {"0 to 20": 6, "20 to 40": 19, "40 to 60": 18, "60 to 80": 18, "80 to 100": 16, "100 to 120": 8, "120 to 140": 6, "140 to 160": 4, "160 to 180": 3, "over 180": 3}, "percent_of_heat_by_branch": {"1": 20, "2": 24, "3": 29, "4": 6, "5": 4, "6": 3, "7 to 21": 13}, "modes_that_carry_the_most_heat": [{"branch": 3, "at": "q = (0, 1/17, 0)", "equivalent_wavevectors": 2, "frequency_cm-1": 27, "speed_km_per_s": 4.9, "lifetime_ps": 60, "percent_of_heat": 2.6}, {"branch": 3, "at": "q = (1/5, 1/17, −1/9)", "equivalent_wavevectors": 4, "frequency_cm-1": 41, "speed_km_per_s": 4.8, "lifetime_ps": 24, "percent_of_heat": 1.8}, {"branch": 3, "at": "q = (0, 1/17, 1/9)", "equivalent_wavevectors": 4, "frequency_cm-1": 40, "speed_km_per_s": 4.5, "lifetime_ps": 19, "percent_of_heat": 1.3}, {"branch": 3, "at": "q = (1/5, 0, −1/9)", "equivalent_wavevectors": 2, "frequency_cm-1": 30, "speed_km_per_s": 4.6, "lifetime_ps": 29, "percent_of_heat": 1.3}, {"branch": 3, "at": "q = (0, 0, 1/9)", "equivalent_wavevectors": 2, "frequency_cm-1": 31, "speed_km_per_s": 4.5, "lifetime_ps": 29, "percent_of_heat": 1.3}, {"branch": 3, "at": "q = (1/5, 0, 0)", "equivalent_wavevectors": 2, "frequency_cm-1": 20, "speed_km_per_s": 3.3, "lifetime_ps": 57, "percent_of_heat": 1.2}, {"branch": 1, "at": "q = (1/5, 1/17, 0)", "equivalent_wavevectors": 4, "frequency_cm-1": 17, "speed_km_per_s": 2.0, "lifetime_ps": 66, "percent_of_heat": 0.9}, {"branch": 3, "at": "q = (1/5, 1/17, 0)", "equivalent_wavevectors": 4, "frequency_cm-1": 34, "speed_km_per_s": 4.4, "lifetime_ps": 14, "percent_of_heat": 0.9}], "heat_capacity_weighted_anharmonic_linewidth_percent_of_frequency": 1.4, "cubic_forces_at_classical_thermal_displacements_percent_of_harmonic": 19, "four_phonon_percent_of_heat_carrying_phonons_scattering": 6, "tunnelling_percent_of_conductivity": 4}, "ground_state": {"method": "r²SCAN", "program": "dft", "energy_above_hull_meV_per_atom": 46, "magnetic_order": "ferromagnetic"}, "notes_on_the_results": {"notes": ["The direction of the lowest principal value lies 4° from the normal to b and c.", "The conductivity would be 7% higher without four-phonon scattering, and 1% lower in the relaxation-time approximation.", "Our own correction for the longest sound waves, which phono3py's mesh samples poorly, gives 8% of the conductivity.", "The grains' walls are taken to scatter every phonon. The conductivity in grains includes 0.15 W/(m K) of tunnelling, which was calculated again with the walls' scattering added to the modes' widths. The values by axis within one grain include tunnelling.", "Tunnelling isn't calculated again for the mean values without four-phonon scattering and with one isotope of each element, but is held at 0.14 W/(m K).", "By the fitted force constants, the lowest optical mode at Γ is 105 cm⁻¹, moving the atoms mostly along a, with 79% of its kinetic energy on Se (50% on Se2 and 29% on Se1) and 21% on Co; and the lowest mode of the waves that double the cell, at q = (0, 0, 1/2), is 42 cm⁻¹, with 69% of its kinetic energy on Se (51% on Se1 and 18% on Se2) and 24% on Co. A mode can be low because its atoms are heavy, so these shares needn't show which atom is held most loosely.", "A separate calculation of its harmonic spectrum, by frozen waves, found no imaginary mode at its own wavevectors."]}, "run_times": {"this_property": ["Drawing of randomly displaced supercells: 2 s on 4 vCPUs (AMD EPYC).", "r²SCAN single point, 210 runs (spin-polarised): from 19 s (21 atoms, 48 k-points) to 3.4 min (35 atoms, 42 k-points) on 16 vCPUs, summing to 4.6 h.", "phono3py and FourPhonon, phonon Boltzmann transport with three-phonon scattering and randomly sampled four-phonon processes, after a fit of force constants to given forces (7 atoms, 1,530 three-phonon q-points): 5.5 min on 16 vCPUs (AMD EPYC).", "Together these used 74 vCPU-hours."]}}